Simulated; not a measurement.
{"formula": "Dy4B4O11F2", "space_group": "C2/c", "property": "surface energy and band edges", "of": {"face": "(2 0 -1)", "termination": "BO (out of BOF), with F (out of BOF) at 0.40 Å, O at 0.59 Å, O at 0.75 Å, O at 0.93 Å, B at 1.19 Å, DyO at 1.35 Å, Dy2O at 1.68 Å, DyO at 2.00 Å, B at 2.17 Å, O at 2.43 Å, O at 2.61 Å, O at 2.77 Å, BOF at 3.00 Å, BOF at 3.38 Å and O at 3.62 Å beneath it as cut"}, "method": {"name": "r²SCAN on a slab, with HSE06 for the band edges that are marked so", "program": "our DFT code", "known_error": "In our tests on ten faces, ionisation energies were on average 0.4 eV off in HSE06 and 0.8 in r²SCAN, and up to 1.1 and 1.7 too low (MgO), and seven faces' affinities 0.3 and 0.4 eV off on average, and up to 0.9 and 1.2; the surface energy is untested."}, "notes": ["The band edges are the crystal's own, and leave out the face's states in the gap.", "The cut isn't flat, but goes round some atoms.", "The cut breaks 17.5 Dy–O (2.34 to 2.65 Å), 5.8 Dy–F (2.38 to 2.85 Å) and 2.9 B–O (1.49 Å) bonds per nm², for the two new faces together.", "The band edges leave out the 4f levels of Dy, which may really lie in the gap and set the ionisation energy or the affinity.", "The slab is bare and stoichiometric. A learned potential (PET-OMat) chose its cut and starting positions, from which r²SCAN relaxed it, with its middle held. A reconstruction may have been missed.", "The remaining notes are on the crystal's structure and ground state.", "Dy is calculated as trivalent, with its 4f electrons held in the core, so their moment and levels are left out. Its PAW file is pslibrary's, regenerated with an added f projector that was set by agreement with VASP.", "The gap in r²SCAN is usually too narrow, but the 4f levels that are left out, above all Pr's and Tb's, can really lie inside a wide gap, and make the real one narrower still."], "caution": "Some of these results are doubtful; see the notes after them.", "structure": {"cell": {"a": 13.363, "b": 4.577, "c": 13.592, "beta": 91.44}, "sites": [["Dy", "8f", 0.0589, 0.0205, 0.3702], ["Dy", "8f", 0.2194, 0.0174, 0.1304], ["B", "8f", 0.0936, 0.4761, 0.2135], ["B", "8f", 0.0962, 0.4562, 0.5229], ["O", "4e", 0, 0.3412, 0.25], ["O", "8f", 0.0797, 0.164, 0.5336], ["O", "8f", 0.0873, 0.3633, 0.1044], ["O", "8f", 0.0978, 0.217, 0.7233], ["O", "8f", 0.1157, 0.4377, 0.9316], ["O", "8f", 0.1766, 0.3154, 0.2565], ["F", "8f", 0.2306, 0.0275, 0.4218]], "relaxed_in": "r²SCAN", "starting_structure": "a calculated one from the Materials Project", "slab": {"atoms": 126, "thickness_A": 18.2, "surface_cell": {"a": 4.58, "b": 15.17, "gamma": 81.3}}}, "values": {"surface_energy_J_per_m2": 1.14, "ionisation_energy_eV": 7.12, "electron_affinity_eV": 0.96, "ionisation_energy_hse06_eV": 7.9, "electron_affinity_hse06_eV": 0.6, "gap_at_face_eV": 4.66, "filled_surface_states_above_valence_top_eV": 0.71, "empty_surface_states_below_conduction_bottom_eV": 0.79, "tensile_surface_stress_averaged_over_directions_N_per_m": 0.8, "outer_atoms_move_out_from_slab_middle_A": {"B": -0.41, "O": -0.16}}, "ground_state": {"method": "r²SCAN", "program": "our DFT code", "energy_above_hull_meV_per_atom": 34, "magnetic_order_without_4f_moments": "none"}, "notes_on_the_results": {"notes": ["The face's states suggest that broken B–O bonds are left dangling, and a face that rebonds can have a far lower energy and other band edges.", "The gap is wider than any in our tests, so the band edges may be off by more than in those.", "Another cut of this face gives 1.18 J/m²."]}, "run_times": {"this_property": ["The learned potential PET-OMat, first guess at the structure, which DFT may not use (42 atoms): 9 s on 4 vCPUs (Intel Xeon).", "The learned potential PET-OMat, screening and relaxations of candidate slabs, 4 runs: from 3.2 min (at most 128 atoms, 1 face) to 18 min (at most 128 atoms, 12 faces) on 16 vCPUs, summing to 33 min.", "Our DFT code, r²SCAN relaxation in a fixed cell, 8 runs (cell with vacuum): from 20 s (42 atoms, 12 k-points, 7 steps) to 5.5 min (126 atoms, 8 k-points, 11 steps) on 16 vCPUs, summing to 15 min.", "Our DFT code, r²SCAN single point, 15 runs: from 8 s (84 atoms, 3 k-points, cell with vacuum) to 2.0 min (126 atoms, 10 k-points, cell with vacuum) on 16 vCPUs, summing to 11 min.", "Our DFT code, r²SCAN single point (42 atoms, 6 k-points, cell with vacuum): 34 s on 4 vCPUs (Intel Xeon).", "Our DFT code, r²SCAN single point with band energies, 4 runs (cell with vacuum): from 43 s (84 atoms, 15 k-points, bands at 29 k-points) to 3.4 min (126 atoms, 10 k-points, bands at 18 k-points) on 16 vCPUs, summing to 7.3 min.", "Our DFT code, r²SCAN single point with band energies, 2 runs (42 atoms, bands at 1 k-point): 18 s (15 k-points) and 26 s (24 k-points) on 4 vCPUs (Intel Xeon).", "Our DFT code, HSE06 single point with band energies (42 atoms, 15 k-points, bands at 3 k-points): 2.6 min on 16 vCPUs (AMD EPYC).", "Our DFT code, HSE06 single point, 4 runs (cell with vacuum): from 4.7 min (42 atoms, 6 k-points) to 36 min (84 atoms, 3 k-points) on 16 vCPUs (AMD EPYC), summing to 64 min.", "Together these used 36 vCPU-hours.", "These runs were for 4 cuts of its faces together."]}}